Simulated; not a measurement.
{"material": "amorphous Zn₀.₇Zr₀.₃O₁.₃ on GaN", "family": "amorphous insulators on GaN and silicon carbide", "design": {"channel": "GaN", "host": "Zn", "guest": "Zr", "share": 0.3, "nitrogen": 0}, "what": "one periodic stack of amorphous Zn₀.₇Zr₀.₃O₁.₃ and GaN(0001), with two interfaces", "formula": "Ga120Zn39Zr17H18N120O82", "method": "Quenched from the melt with the learned potential PET-MAD, and partly relaxed in r²SCAN with the channel's inner planes held. The barriers use this stack's line-up, HSE06 edges for the channel, and dielectric-dependent PBE0 edges for the vibrating glass. The channel is two mirrored halves, whose backs are capped with hydrogen and face each other across a gap.", "check_against_measurements": {"summary": "Barriers for holes were compared with 18 photoemission values from three groups, mostly of simple oxides on GaN. A change of insulator within one group's values was 0.63 eV off, against 1.03 eV for predicting no change, but among the metal oxides alone it was hardly better than predicting no change. Barriers for electrons failed the same check (1.6 eV off, no better than no change), and oxynitrides, the interface's own dipole and the other properties are unchecked.", "properties": {"barrier for holes": {"bar": "missed, with an error in a change of 0.63 eV, where 0.5 was allowed and predicting no change gives 1.03", "least_change_taken_as_resolved": "0.65 eV"}}, "failed": {"barrier for electrons": "an error in a change of 1.63 eV, against a bar of 0.50 and 1.60 for predicting no change"}}, "known_limit": "Against 12 measured cases on GaN and SiC, ten of this method's conduction edges were within about 0.8 eV, as often high as low. MgO's was about 3 eV too low, and that of an oxide of Al and Ti 1.5 eV too high. So a change in the barrier for electrons between insulators was no better than predicting none.", "caveats": ["By our own rule, a cell is partly crystallised if its cations' strongest Bragg peak is over half a perfect crystal's. Glassy ones have 0.15 to 0.4 of it, and some lie between.", "The hybrid's gaps of these glasses can miss those of real films by about 2 eV either way. Silica's is 9.9 eV against a measured 8.9 (Afanas'ev and Stesmans, 2000), and MgO's barriers on GaN are 2.3 eV for holes and 0.1 for electrons, against a measured 1.2 and 2.8 (Supardan and colleagues, 2019)."], "against_photoemission": "This very pair wasn't compared. In the check's ZnO on GaN, the barrier for holes is 0.71 eV below one group's measured value. This design may miss by another amount.", "quench_ps": 14.1, "partly_crystallised": false, "strongest_bragg_peak_of_the_cations": 0.46, "barriers_ev": {"electrons": 0.445, "holes": 0.602}, "r2scan_gap_at_one_k_point_ev": 2.288, "largest_force_left_ev_angstrom": 0.069, "structure_from_learned_potential": {"lattice_angstrom": [[9.567, 5.524, 0.0], [-9.567, 5.524, 0.0], [0.0, 0.0, 46.886]], "sites_fractional": [["Ga", 0.0009, 0.5039, 0.5982], ["Ga", 0.1667, 0.836, 0.6], ["Ga", 0.0018, 0.0073, 0.5999], ["Ga", 0.1684, 0.3383, 0.5995], ["Ga", 0.3373, 0.6711, 0.5975], ["Ga", 0.3346, 0.1678, 0.5973], ["Ga", 0.5005, 0.5022, 0.5972], ["Ga", 0.6678, 0.8368, 0.5993], ["Ga", 0.5012, 0.0049, 0.5984], ["Ga", 0.6667, 0.3375, 0.5967], ["Ga", 0.8347, 0.673, 0.5985], ["Ga", 0.8355, 0.1735, 0.5979], ["N", 0.168, 0.6712, 0.5852], ["N", 0.3322, 0.9988, 0.5847], ["N", 0.167, 0.1705, 0.5852], ["N", 0.3335, 0.5024, 0.5843], ["N", 0.5039, 0.8393, 0.5849], ["N", 0.4998, 0.3352, 0.5837], ["N", 0.6681, 0.6713, 0.5847], ["N", 0.8349, 0.0045, 0.5857], ["N", 0.6681, 0.1705, 0.5842], ["N", 0.835, 0.506, 0.5847], ["N", 0.0026, 0.8404, 0.5859], ["N", 0.0024, 0.3382, 0.5848], ["Ga", 0.1669, 0.6676, 0.5433], ["Ga", 0.333, 0.9992, 0.5432], ["Ga", 0.1663, 0.1671, 0.5434], ["Ga", 0.3329, 0.4998, 0.543], ["Ga", 0.5009, 0.8343, 0.5432], ["Ga", 0.4998, 0.3334, 0.5425], ["Ga", 0.667, 0.6675, 0.5431], ["Ga", 0.8337, 0.0003, 0.5436], ["Ga", 0.6668, 0.1668, 0.5428], ["Ga", 0.8338, 0.501, 0.543], ["Ga", 0.0009, 0.8347, 0.5437], ["Ga", 0.0007, 0.334, 0.5432], ["N", 0.0, 0.5, 0.5294], ["N", 0.1667, 0.8333, 0.5294], ["N", 0.0, 0.0, 0.5294], ["N", 0.1667, 0.3333, 0.5294], ["N", 0.3333, 0.6667, 0.5294], ["N", 0.3333, 0.1667, 0.5294], ["N", 0.5, 0.5, 0.5294], ["N", 0.6667, 0.8333, 0.5294], ["N", 0.5, 0.0, 0.5294], ["N", 0.6667, 0.3333, 0.5294], ["N", 0.8333, 0.6667, 0.5294], ["N", 0.8333, 0.1667, 0.5294], ["Ga", 0.0, 0.5, 0.4876], ["Ga", 0.1667, 0.8333, 0.4876], ["Ga", 0.0, 0.0, 0.4876], ["Ga", 0.1667, 0.3333, 0.4876], ["Ga", 0.3333, 0.6667, 0.4876], ["Ga", 0.3333, 0.1667, 0.4876], ["Ga", 0.5, 0.5, 0.4876], ["Ga", 0.6667, 0.8333, 0.4876], ["Ga", 0.5, 0.0, 0.4876], ["Ga", 0.6667, 0.3333, 0.4876], ["Ga", 0.8333, 0.6667, 0.4876], ["Ga", 0.8333, 0.1667, 0.4876], ["N", 0.1667, 0.6667, 0.474], ["N", 0.3333, 1.0, 0.474], ["N", 0.1667, 0.1667, 0.474], ["N", 0.3333, 0.5, 0.474], ["N", 0.5, 0.8333, 0.474], ["N", 0.5, 0.3333, 0.474], ["N", 0.6667, 0.6667, 0.474], ["N", 0.8333, 1.0, 0.474], ["N", 0.6667, 0.1667, 0.474], ["N", 0.8333, 0.5, 0.474], ["N", 0.0, 0.8333, 0.474], ["N", 1.0, 0.3333, 0.474], ["Ga", 0.1667, 0.6667, 0.4322], ["Ga", 0.3333, 1.0, 0.4322], ["Ga", 0.1667, 0.1667, 0.4322], ["Ga", 0.3333, 0.5, 0.4322], ["Ga", 0.5, 0.8333, 0.4322], ["Ga", 0.5, 0.3333, 0.4322], ["Ga", 0.6667, 0.6667, 0.4322], ["Ga", 0.8333, 1.0, 0.4322], ["Ga", 0.6667, 0.1667, 0.4322], ["Ga", 0.8333, 0.5, 0.4322], ["Ga", 0.0, 0.8333, 0.4322], ["Ga", 1.0, 0.3333, 0.4322], ["N", 0.0, 0.5, 0.4186], ["N", 0.1667, 0.8333, 0.4186], ["N", 0.0, 0.0, 0.4186], ["N", 0.1667, 0.3333, 0.4186], ["N", 0.3333, 0.6667, 0.4186], ["N", 0.3333, 0.1667, 0.4186], ["N", 0.5, 0.5, 0.4186], ["N", 0.6667, 0.8333, 0.4186], ["N", 0.5, 0.0, 0.4186], ["N", 0.6667, 0.3333, 0.4186], ["N", 0.8333, 0.6667, 0.4186], ["N", 0.8333, 0.1667, 0.4186], ["Ga", 0.0, 0.5, 0.3768], ["Ga", 0.1667, 0.8333, 0.3768], ["Ga", 0.0, 0.0, 0.3768], ["Ga", 0.1667, 0.3333, 0.3768], ["Ga", 0.3333, 0.6667, 0.3768], ["Ga", 0.3333, 0.1667, 0.3768], ["Ga", 0.5, 0.5, 0.3768], ["Ga", 0.6667, 0.8333, 0.3768], ["Ga", 0.5, 0.0, 0.3768], ["Ga", 0.6667, 0.3333, 0.3768], ["Ga", 0.8333, 0.6667, 0.3768], ["Ga", 0.8333, 0.1667, 0.3768], ["N", 0.1667, 0.6667, 0.3632], ["N", 0.3333, 1.0, 0.3632], ["N", 0.1667, 0.1667, 0.3632], ["N", 0.3333, 0.5, 0.3632], ["N", 0.5, 0.8333, 0.3632], ["N", 0.5, 0.3333, 0.3632], ["N", 0.6667, 0.6667, 0.3632], ["N", 0.8333, 1.0, 0.3632], ["N", 0.6667, 0.1667, 0.3632], ["N", 0.8333, 0.5, 0.3632], ["N", 0.0, 0.8333, 0.3632], ["N", 1.0, 0.3333, 0.3632], ["H", 0.3333, 1.0, 0.3414], ["H", 0.1667, 0.1667, 0.3414], ["H", 0.3333, 0.5, 0.3414], ["H", 0.5, 0.8333, 0.3414], ["H", 0.6667, 0.6667, 0.3414], ["H", 0.6667, 0.1667, 0.3414], ["H", 0.8333, 0.5, 0.3414], ["H", 0.0, 0.8333, 0.3414], ["H", 1.0, 0.3333, 0.3414], ["Ga", 0.9929, 0.4959, 0.0002], ["Ga", 0.1647, 0.8271, 0.9994], ["Ga", 0.9956, 0.9946, 0.9991], ["Ga", 0.161, 0.3282, 0.0012], ["Ga", 0.3296, 0.6605, 0.001], ["Ga", 0.3282, 0.158, 0.0009], ["Ga", 0.4954, 0.4923, 0.0017], ["Ga", 0.664, 0.8288, 0.0003], ["Ga", 0.494, 0.9902, 0.0007], ["Ga", 0.6596, 0.3284, 0.0005], ["Ga", 0.8239, 0.6587, 0.0001], ["Ga", 0.8308, 0.1614, 0.0002], ["N", 0.1609, 0.6606, 0.0137], ["N", 0.3287, 0.9922, 0.0141], ["N", 0.1616, 0.1608, 0.0134], ["N", 0.3284, 0.4936, 0.0141], ["N", 0.4972, 0.8267, 0.0141], ["N", 0.4932, 0.3242, 0.0149], ["N", 0.6612, 0.6617, 0.0141], ["N", 0.8318, 0.9962, 0.0139], ["N", 0.6625, 0.1605, 0.0129], ["N", 0.8275, 0.4951, 0.0138], ["N", 0.9957, 0.8272, 0.0123], ["N", 0.9951, 0.3306, 0.0136], ["Ga", 0.1659, 0.6662, 0.0553], ["Ga", 0.3328, 0.9989, 0.0555], ["Ga", 0.166, 0.1657, 0.0553], ["Ga", 0.3329, 0.4993, 0.0556], ["Ga", 0.5001, 0.8326, 0.0555], ["Ga", 0.4993, 0.332, 0.0559], ["Ga", 0.6663, 0.6664, 0.0556], ["Ga", 0.8336, 0.9997, 0.0553], ["Ga", 0.6663, 0.166, 0.055], ["Ga", 0.8327, 0.4996, 0.0554], ["Ga", 0.9997, 0.8327, 0.0547], ["Ga", 0.9993, 0.3332, 0.0554], ["N", 0.0, 0.5, 0.069], ["N", 0.1667, 0.8333, 0.069], ["N", 0.0, 0.0, 0.069], ["N", 0.1667, 0.3333, 0.069], ["N", 0.3333, 0.6667, 0.069], ["N", 0.3333, 0.1667, 0.069], ["N", 0.5, 0.5, 0.069], ["N", 0.6667, 0.8333, 0.069], ["N", 0.5, 0.0, 0.069], ["N", 0.6667, 0.3333, 0.069], ["N", 0.8333, 0.6667, 0.069], ["N", 0.8333, 0.1667, 0.069], ["Ga", 0.0, 0.5, 0.1108], ["Ga", 0.1667, 0.8333, 0.1108], ["Ga", 0.0, 0.0, 0.1108], ["Ga", 0.1667, 0.3333, 0.1108], ["Ga", 0.3333, 0.6667, 0.1108], ["Ga", 0.3333, 0.1667, 0.1108], ["Ga", 0.5, 0.5, 0.1108], ["Ga", 0.6667, 0.8333, 0.1108], ["Ga", 0.5, 0.0, 0.1108], ["Ga", 0.6667, 0.3333, 0.1108], ["Ga", 0.8333, 0.6667, 0.1108], ["Ga", 0.8333, 0.1667, 0.1108], ["N", 0.1667, 0.6667, 0.1244], ["N", 0.3333, 1.0, 0.1244], ["N", 0.1667, 0.1667, 0.1244], ["N", 0.3333, 0.5, 0.1244], ["N", 0.5, 0.8333, 0.1244], ["N", 0.5, 0.3333, 0.1244], ["N", 0.6667, 0.6667, 0.1244], ["N", 0.8333, 1.0, 0.1244], ["N", 0.6667, 0.1667, 0.1244], ["N", 0.8333, 0.5, 0.1244], ["N", 0.0, 0.8333, 0.1244], ["N", 1.0, 0.3333, 0.1244], ["Ga", 0.1667, 0.6667, 0.1662], ["Ga", 0.3333, 1.0, 0.1662], ["Ga", 0.1667, 0.1667, 0.1662], ["Ga", 0.3333, 0.5, 0.1662], ["Ga", 0.5, 0.8333, 0.1662], ["Ga", 0.5, 0.3333, 0.1662], ["Ga", 0.6667, 0.6667, 0.1662], ["Ga", 0.8333, 1.0, 0.1662], ["Ga", 0.6667, 0.1667, 0.1662], ["Ga", 0.8333, 0.5, 0.1662], ["Ga", 0.0, 0.8333, 0.1662], ["Ga", 1.0, 0.3333, 0.1662], ["N", 0.0, 0.5, 0.1798], ["N", 0.1667, 0.8333, 0.1798], ["N", 0.0, 0.0, 0.1798], ["N", 0.1667, 0.3333, 0.1798], ["N", 0.3333, 0.6667, 0.1798], ["N", 0.3333, 0.1667, 0.1798], ["N", 0.5, 0.5, 0.1798], ["N", 0.6667, 0.8333, 0.1798], ["N", 0.5, 0.0, 0.1798], ["N", 0.6667, 0.3333, 0.1798], ["N", 0.8333, 0.6667, 0.1798], ["N", 0.8333, 0.1667, 0.1798], ["Ga", 0.0, 0.5, 0.2216], ["Ga", 0.1667, 0.8333, 0.2216], ["Ga", 0.0, 0.0, 0.2216], ["Ga", 0.1667, 0.3333, 0.2216], ["Ga", 0.3333, 0.6667, 0.2216], ["Ga", 0.3333, 0.1667, 0.2216], ["Ga", 0.5, 0.5, 0.2216], ["Ga", 0.6667, 0.8333, 0.2216], ["Ga", 0.5, 0.0, 0.2216], ["Ga", 0.6667, 0.3333, 0.2216], ["Ga", 0.8333, 0.6667, 0.2216], ["Ga", 0.8333, 0.1667, 0.2216], ["N", 0.1667, 0.6667, 0.2352], ["N", 0.3333, 1.0, 0.2352], ["N", 0.1667, 0.1667, 0.2352], ["N", 0.3333, 0.5, 0.2352], ["N", 0.5, 0.8333, 0.2352], ["N", 0.5, 0.3333, 0.2352], ["N", 0.6667, 0.6667, 0.2352], ["N", 0.8333, 1.0, 0.2352], ["N", 0.6667, 0.1667, 0.2352], ["N", 0.8333, 0.5, 0.2352], ["N", 0.0, 0.8333, 0.2352], ["N", 1.0, 0.3333, 0.2352], ["H", 0.3333, 1.0, 0.257], ["H", 0.1667, 0.1667, 0.257], ["H", 0.3333, 0.5, 0.257], ["H", 0.5, 0.8333, 0.257], ["H", 0.6667, 0.6667, 0.257], ["H", 0.6667, 0.1667, 0.257], ["H", 0.8333, 0.5, 0.257], ["H", 0.0, 0.8333, 0.257], ["H", 1.0, 0.3333, 0.257], ["O", 0.6855, 0.8433, 0.9613], ["Zr", 0.1886, 0.6904, 0.8223], ["Zn", 0.7796, 0.7008, 0.7157], ["Zn", 0.8318, 0.5099, 0.6541], ["O", 0.6972, 0.1358, 0.7954], ["Zn", 0.8251, 0.0134, 0.6564], ["Zn", 0.3414, 0.5054, 0.6593], ["O", 0.4308, 0.1395, 0.8622], ["O", 0.1692, 0.1582, 0.9165], ["Zn", 0.3312, 0.9922, 0.6601], ["Zn", 0.4517, 0.5615, 0.7198], ["Zn", 0.9777, 0.6563, 0.9428], ["O", 0.7104, 0.3034, 0.8446], ["Zn", 0.01, 0.3517, 0.661], ["O", 0.755, 0.4286, 0.909], ["Zn", 0.6537, 0.6547, 0.658], ["Zn", 0.4064, 0.952, 0.87], ["O", 0.2999, 0.3782, 0.7357], ["O", 0.3118, 0.6004, 0.805], ["O", 0.1068, 0.024, 0.7983], ["O", 0.2005, 0.6069, 0.909], ["O", 0.3354, 0.1594, 0.6362], ["O", 0.9905, 0.8116, 0.919], ["O", 0.9992, 0.5087, 0.6379], ["O", 0.0868, 0.6847, 0.7858], ["O", 0.8041, 0.6468, 0.9602], ["Zn", 0.6599, 0.9018, 0.8823], ["Zr", 0.6683, 0.1772, 0.6627], ["O", 0.3798, 0.0753, 0.7436], ["O", 0.2366, 0.3861, 0.8626], ["Zn", 0.6556, 0.9904, 0.9405], ["Zn", 0.8135, 0.3264, 0.9392], ["O", 0.6654, 0.3677, 0.7888], ["O", 0.3457, 0.6462, 0.7409], ["O", 0.9995, 0.0166, 0.6409], ["O", 0.6735, 0.8383, 0.6393], ["O", 0.1432, 0.0954, 0.8632], ["Zn", 0.609, 0.6, 0.8701], ["Zn", 0.9694, 0.0479, 0.7132], ["O", 0.8301, 0.9833, 0.9109], ["O", 0.1575, 0.8494, 0.8325], ["O", 0.6871, 0.028, 0.6847], ["O", 0.8215, 0.5631, 0.7421], ["O", 0.5082, 0.0236, 0.6379], ["O", 0.3709, 0.8016, 0.8462], ["O", 0.6792, 0.6532, 0.9091], ["Zn", 0.2569, 0.051, 0.7738], ["O", 0.4058, 0.427, 0.9102], ["O", 0.1068, 0.7317, 0.7194], ["O", 0.3466, 0.3335, 0.6821], ["O", 0.897, 0.0882, 0.7498], ["O", 0.9268, 0.8664, 0.6979], ["Zn", 0.8994, 0.2527, 0.7301], ["O", 0.5411, 0.3484, 0.7397], ["O", 0.5092, 0.6576, 0.6839], ["O", 0.7307, 0.2532, 0.7375], ["O", 0.3149, 0.1354, 0.9613], ["Zn", 0.5004, 0.1445, 0.945], ["Zn", 0.3384, 0.4406, 0.814], ["O", 0.3133, 0.6517, 0.9623], ["O", 0.4799, 0.9698, 0.961], ["O", 0.1655, 0.337, 0.6392], ["O", 0.9799, 0.4941, 0.9595], ["Zr", 0.5701, 0.1709, 0.7657], ["O", 0.8746, 0.0382, 0.8242], ["O", 0.9948, 0.9923, 0.9585], ["Zn", 0.0723, 0.1485, 0.7697], ["O", 0.2321, 0.052, 0.6874], ["O", 0.9683, 0.2669, 0.8522], ["O", 0.1462, 0.0861, 0.7375], ["O", 0.3823, 0.8634, 0.6861], ["Zr", 0.9858, 0.1555, 0.9317], ["Zn", 0.1763, 0.6624, 0.6539], ["Zn", 0.5312, 0.9631, 0.7124], ["Zr", 0.3364, 0.2721, 0.8794], ["O", 0.5417, 0.2267, 0.6887], ["O", 0.621, 0.8303, 0.7941], ["Zn", 0.3121, 0.3172, 0.945], ["Zr", 0.3462, 0.2245, 0.7175], ["Zr", 0.1071, 0.4459, 0.8777], ["O", 0.5014, 0.4979, 0.6362], ["O", 0.6274, 0.6574, 0.7438], ["O", 0.0669, 0.5506, 0.8498], ["O", 0.4892, 0.4638, 0.9634], ["Zn", 0.7726, 0.8363, 0.8182], ["O", 0.8421, 0.1608, 0.9605], ["O", 0.5158, 0.8446, 0.9112], ["O", 0.1868, 0.5307, 0.6833], ["O", 0.828, 0.3593, 0.6832], ["O", 0.6367, 0.0513, 0.8648], ["O", 0.6647, 0.1518, 0.9188], ["O", 0.3434, 0.6749, 0.6366], ["Zn", 0.0158, 0.5943, 0.7492], ["O", 0.3039, 0.9361, 0.9084], ["O", 0.6501, 0.327, 0.9613], ["Zn", 0.9952, 0.8482, 0.6578], ["Zr", 0.709, 0.397, 0.7128], ["O", 0.0527, 0.4353, 0.744], ["Zn", 0.0207, 0.8103, 0.8013], ["O", 0.5525, 0.4112, 0.8651], ["Zn", 0.1619, 0.3934, 0.7122], ["O", 0.4274, 0.1294, 0.801], ["O", 0.8356, 0.1835, 0.6379], ["Zn", 0.4902, 0.7568, 0.8255], ["O", 0.1576, 0.8284, 0.641], ["Zn", 0.4896, 0.33, 0.6546], ["Zn", 0.2557, 0.0461, 0.8343], ["O", 0.477, 0.2487, 0.9125], ["Zn", 0.5021, 0.8135, 0.6615], ["O", 0.3283, 0.268, 0.8315], ["Zn", 0.503, 0.7661, 0.7617], ["O", 0.8387, 0.6821, 0.6385], ["Zr", 0.6313, 0.2501, 0.8856], ["O", 0.5597, 0.9692, 0.7513], ["O", 0.1485, 0.3212, 0.961], ["O", 0.6399, 0.7658, 0.8527], ["Zn", 0.2565, 0.699, 0.7105], ["O", 0.1479, 0.3072, 0.7958], ["Zr", 0.5384, 0.3151, 0.8238], ["Zr", 0.3397, 0.7887, 0.9302], ["O", 0.8214, 0.7141, 0.7986], ["Zr", 0.8104, 0.8101, 0.9339], ["Zr", 0.6791, 0.5529, 0.7739], ["Zr", 0.7733, 0.161, 0.8342], ["Zn", 0.7346, 0.0088, 0.7727], ["Zn", 0.188, 0.1796, 0.6568], ["O", 0.0002, 0.2222, 0.6957], ["O", 0.1677, 0.8208, 0.9593], ["Zr", 0.5998, 0.4589, 0.9291], ["Zn", 0.2162, 0.4832, 0.7676], ["O", 0.7142, 0.5488, 0.6863], ["O", 0.5309, 0.4908, 0.8056], ["Zr", 0.0832, 0.1822, 0.8337], ["Zr", 0.172, 0.9792, 0.9309], ["Zn", 0.147, 0.4874, 0.9441], ["O", 0.9972, 0.324, 0.9125], ["O", 0.6663, 0.3406, 0.6362], ["Zn", 0.1274, 0.9065, 0.7146]]}, "structure_after_r2scan": {"lattice_angstrom": [[9.567, 5.524, 0.0], [-9.567, 5.524, 0.0], [0.0, 0.0, 46.886]], "sites_fractional": [["Ga", 0.0027, 0.5047, 0.598], ["Ga", 0.1678, 0.8363, 0.5996], ["Ga", 0.0028, 0.008, 0.5997], ["Ga", 0.1694, 0.3388, 0.5993], ["Ga", 0.3397, 0.6723, 0.5977], ["Ga", 0.3354, 0.1686, 0.5968], ["Ga", 0.5022, 0.5029, 0.5972], ["Ga", 0.6693, 0.8377, 0.5995], ["Ga", 0.5026, 0.0061, 0.5983], ["Ga", 0.6683, 0.3381, 0.5966], ["Ga", 0.8358, 0.6736, 0.5981], ["Ga", 0.8364, 0.1739, 0.5979], ["N", 0.1701, 0.6719, 0.5851], ["N", 0.3334, 0.9996, 0.5846], ["N", 0.1678, 0.1712, 0.5849], ["N", 0.3351, 0.5034, 0.5844], ["N", 0.5056, 0.8406, 0.5849], ["N", 0.5014, 0.3361, 0.5835], ["N", 0.6693, 0.6723, 0.5846], ["N", 0.836, 0.0053, 0.5855], ["N", 0.6694, 0.1712, 0.5841], ["N", 0.8367, 0.5068, 0.5845], ["N", 0.0039, 0.8411, 0.5856], ["N", 0.0032, 0.3386, 0.5847], ["Ga", 0.1673, 0.6677, 0.5434], ["Ga", 0.3331, 0.9992, 0.5431], ["Ga", 0.1663, 0.1673, 0.5434], ["Ga", 0.3331, 0.5, 0.5431], ["Ga", 0.5012, 0.8345, 0.5433], ["Ga", 0.5001, 0.3337, 0.5425], ["Ga", 0.6671, 0.6677, 0.5431], ["Ga", 0.8337, 0.0004, 0.5436], ["Ga", 0.6669, 0.1669, 0.5428], ["Ga", 0.834, 0.5012, 0.543], ["Ga", 0.001, 0.8349, 0.5436], ["Ga", 0.0008, 0.3341, 0.5432], ["N", 0.0, 0.5, 0.5294], ["N", 0.1667, 0.8333, 0.5294], ["N", 0.0, 0.0, 0.5294], ["N", 0.1667, 0.3333, 0.5294], ["N", 0.3333, 0.6667, 0.5294], ["N", 0.3333, 0.1667, 0.5294], ["N", 0.5, 0.5, 0.5294], ["N", 0.6667, 0.8333, 0.5294], ["N", 0.5, 0.0, 0.5294], ["N", 0.6667, 0.3333, 0.5294], ["N", 0.8333, 0.6667, 0.5294], ["N", 0.8333, 0.1667, 0.5294], ["Ga", 0.0, 0.5, 0.4876], ["Ga", 0.1667, 0.8333, 0.4876], ["Ga", 0.0, 0.0, 0.4876], ["Ga", 0.1667, 0.3333, 0.4876], ["Ga", 0.3333, 0.6667, 0.4876], ["Ga", 0.3333, 0.1667, 0.4876], ["Ga", 0.5, 0.5, 0.4876], ["Ga", 0.6667, 0.8333, 0.4876], ["Ga", 0.5, 0.0, 0.4876], ["Ga", 0.6667, 0.3333, 0.4876], ["Ga", 0.8333, 0.6667, 0.4876], ["Ga", 0.8333, 0.1667, 0.4876], ["N", 0.1667, 0.6667, 0.474], ["N", 0.3333, 1.0, 0.474], ["N", 0.1667, 0.1667, 0.474], ["N", 0.3333, 0.5, 0.474], ["N", 0.5, 0.8333, 0.474], ["N", 0.5, 0.3333, 0.474], ["N", 0.6667, 0.6667, 0.474], ["N", 0.8333, 1.0, 0.474], ["N", 0.6667, 0.1667, 0.474], ["N", 0.8333, 0.5, 0.474], ["N", 0.0, 0.8333, 0.474], ["N", 1.0, 0.3333, 0.474], ["Ga", 0.1667, 0.6667, 0.4322], ["Ga", 0.3333, 1.0, 0.4322], ["Ga", 0.1667, 0.1667, 0.4322], ["Ga", 0.3333, 0.5, 0.4322], ["Ga", 0.5, 0.8333, 0.4322], ["Ga", 0.5, 0.3333, 0.4322], ["Ga", 0.6667, 0.6667, 0.4322], ["Ga", 0.8333, 1.0, 0.4322], ["Ga", 0.6667, 0.1667, 0.4322], ["Ga", 0.8333, 0.5, 0.4322], ["Ga", 0.0, 0.8333, 0.4322], ["Ga", 1.0, 0.3333, 0.4322], ["N", 0.0, 0.5, 0.4186], ["N", 0.1667, 0.8333, 0.4186], ["N", 0.0, 0.0, 0.4186], ["N", 0.1667, 0.3333, 0.4186], ["N", 0.3333, 0.6667, 0.4186], ["N", 0.3333, 0.1667, 0.4186], ["N", 0.5, 0.5, 0.4186], ["N", 0.6667, 0.8333, 0.4186], ["N", 0.5, 0.0, 0.4186], ["N", 0.6667, 0.3333, 0.4186], ["N", 0.8333, 0.6667, 0.4186], ["N", 0.8333, 0.1667, 0.4186], ["Ga", 0.0, 0.5, 0.3768], ["Ga", 0.1667, 0.8333, 0.3768], ["Ga", 0.0, 0.0, 0.3768], ["Ga", 0.1667, 0.3333, 0.3768], ["Ga", 0.3333, 0.6667, 0.3768], ["Ga", 0.3333, 0.1667, 0.3768], ["Ga", 0.5, 0.5, 0.3768], ["Ga", 0.6667, 0.8333, 0.3768], ["Ga", 0.5, 0.0, 0.3768], ["Ga", 0.6667, 0.3333, 0.3768], ["Ga", 0.8333, 0.6667, 0.3768], ["Ga", 0.8333, 0.1667, 0.3768], ["N", 0.1667, 0.6667, 0.3632], ["N", 0.3333, 1.0, 0.3632], ["N", 0.1667, 0.1667, 0.3632], ["N", 0.3333, 0.5, 0.3632], ["N", 0.5, 0.8333, 0.3632], ["N", 0.5, 0.3333, 0.3632], ["N", 0.6667, 0.6667, 0.3632], ["N", 0.8333, 1.0, 0.3632], ["N", 0.6667, 0.1667, 0.3632], ["N", 0.8333, 0.5, 0.3632], ["N", 0.0, 0.8333, 0.3632], ["N", 1.0, 0.3333, 0.3632], ["H", 0.3333, 1.0, 0.3414], ["H", 0.1667, 0.1667, 0.3414], ["H", 0.3333, 0.5, 0.3414], ["H", 0.5, 0.8333, 0.3414], ["H", 0.6667, 0.6667, 0.3414], ["H", 0.6667, 0.1667, 0.3414], ["H", 0.8333, 0.5, 0.3414], ["H", 0.0, 0.8333, 0.3414], ["H", 1.0, 0.3333, 0.3414], ["Ga", 0.9948, 0.4972, 1.0], ["Ga", 0.1667, 0.8289, 0.9996], ["Ga", 0.9978, 0.9962, 0.9991], ["Ga", 0.1636, 0.3297, 0.0009], ["Ga", 0.3317, 0.6622, 0.0008], ["Ga", 0.3307, 0.1596, 0.0007], ["Ga", 0.4983, 0.4936, 0.001], ["Ga", 0.6665, 0.83, 0.0004], ["Ga", 0.4956, 0.9914, 0.0006], ["Ga", 0.662, 0.3301, 0.0001], ["Ga", 0.8266, 0.6606, 0.0], ["Ga", 0.8333, 0.1628, 0.0001], ["N", 0.163, 0.662, 0.0137], ["N", 0.3309, 0.9938, 0.0142], ["N", 0.1639, 0.1623, 0.0134], ["N", 0.3313, 0.4952, 0.0139], ["N", 0.4994, 0.8281, 0.014], ["N", 0.4957, 0.3256, 0.0147], ["N", 0.6633, 0.6626, 0.014], ["N", 0.834, 0.9976, 0.014], ["N", 0.6646, 0.1619, 0.0128], ["N", 0.8294, 0.4963, 0.0138], ["N", 0.9978, 0.829, 0.0125], ["N", 0.9977, 0.3322, 0.0135], ["Ga", 0.166, 0.6662, 0.0553], ["Ga", 0.333, 0.9992, 0.0555], ["Ga", 0.1662, 0.1659, 0.0552], ["Ga", 0.3333, 0.4995, 0.0554], ["Ga", 0.5002, 0.8328, 0.0555], ["Ga", 0.4996, 0.3322, 0.0557], ["Ga", 0.6664, 0.6664, 0.0555], ["Ga", 0.8338, 0.9999, 0.0553], ["Ga", 0.6665, 0.1662, 0.0549], ["Ga", 0.8329, 0.4997, 0.0553], ["Ga", 0.9998, 0.833, 0.0547], ["Ga", 0.9997, 0.3335, 0.0553], ["N", 0.0, 0.5, 0.069], ["N", 0.1667, 0.8333, 0.069], ["N", 0.0, 0.0, 0.069], ["N", 0.1667, 0.3333, 0.069], ["N", 0.3333, 0.6667, 0.069], ["N", 0.3333, 0.1667, 0.069], ["N", 0.5, 0.5, 0.069], ["N", 0.6667, 0.8333, 0.069], ["N", 0.5, 0.0, 0.069], ["N", 0.6667, 0.3333, 0.069], ["N", 0.8333, 0.6667, 0.069], ["N", 0.8333, 0.1667, 0.069], ["Ga", 0.0, 0.5, 0.1108], ["Ga", 0.1667, 0.8333, 0.1108], ["Ga", 0.0, 0.0, 0.1108], ["Ga", 0.1667, 0.3333, 0.1108], ["Ga", 0.3333, 0.6667, 0.1108], ["Ga", 0.3333, 0.1667, 0.1108], ["Ga", 0.5, 0.5, 0.1108], ["Ga", 0.6667, 0.8333, 0.1108], ["Ga", 0.5, 0.0, 0.1108], ["Ga", 0.6667, 0.3333, 0.1108], ["Ga", 0.8333, 0.6667, 0.1108], ["Ga", 0.8333, 0.1667, 0.1108], ["N", 0.1667, 0.6667, 0.1244], ["N", 0.3333, 1.0, 0.1244], ["N", 0.1667, 0.1667, 0.1244], ["N", 0.3333, 0.5, 0.1244], ["N", 0.5, 0.8333, 0.1244], ["N", 0.5, 0.3333, 0.1244], ["N", 0.6667, 0.6667, 0.1244], ["N", 0.8333, 1.0, 0.1244], ["N", 0.6667, 0.1667, 0.1244], ["N", 0.8333, 0.5, 0.1244], ["N", 0.0, 0.8333, 0.1244], ["N", 1.0, 0.3333, 0.1244], ["Ga", 0.1667, 0.6667, 0.1662], ["Ga", 0.3333, 1.0, 0.1662], ["Ga", 0.1667, 0.1667, 0.1662], ["Ga", 0.3333, 0.5, 0.1662], ["Ga", 0.5, 0.8333, 0.1662], ["Ga", 0.5, 0.3333, 0.1662], ["Ga", 0.6667, 0.6667, 0.1662], ["Ga", 0.8333, 1.0, 0.1662], ["Ga", 0.6667, 0.1667, 0.1662], ["Ga", 0.8333, 0.5, 0.1662], ["Ga", 0.0, 0.8333, 0.1662], ["Ga", 1.0, 0.3333, 0.1662], ["N", 0.0, 0.5, 0.1798], ["N", 0.1667, 0.8333, 0.1798], ["N", 0.0, 0.0, 0.1798], ["N", 0.1667, 0.3333, 0.1798], ["N", 0.3333, 0.6667, 0.1798], ["N", 0.3333, 0.1667, 0.1798], ["N", 0.5, 0.5, 0.1798], ["N", 0.6667, 0.8333, 0.1798], ["N", 0.5, 0.0, 0.1798], ["N", 0.6667, 0.3333, 0.1798], ["N", 0.8333, 0.6667, 0.1798], ["N", 0.8333, 0.1667, 0.1798], ["Ga", 0.0, 0.5, 0.2216], ["Ga", 0.1667, 0.8333, 0.2216], ["Ga", 0.0, 0.0, 0.2216], ["Ga", 0.1667, 0.3333, 0.2216], ["Ga", 0.3333, 0.6667, 0.2216], ["Ga", 0.3333, 0.1667, 0.2216], ["Ga", 0.5, 0.5, 0.2216], ["Ga", 0.6667, 0.8333, 0.2216], ["Ga", 0.5, 0.0, 0.2216], ["Ga", 0.6667, 0.3333, 0.2216], ["Ga", 0.8333, 0.6667, 0.2216], ["Ga", 0.8333, 0.1667, 0.2216], ["N", 0.1667, 0.6667, 0.2352], ["N", 0.3333, 1.0, 0.2352], ["N", 0.1667, 0.1667, 0.2352], ["N", 0.3333, 0.5, 0.2352], ["N", 0.5, 0.8333, 0.2352], ["N", 0.5, 0.3333, 0.2352], ["N", 0.6667, 0.6667, 0.2352], ["N", 0.8333, 1.0, 0.2352], ["N", 0.6667, 0.1667, 0.2352], ["N", 0.8333, 0.5, 0.2352], ["N", 0.0, 0.8333, 0.2352], ["N", 1.0, 0.3333, 0.2352], ["H", 0.3333, 1.0, 0.257], ["H", 0.1667, 0.1667, 0.257], ["H", 0.3333, 0.5, 0.257], ["H", 0.5, 0.8333, 0.257], ["H", 0.6667, 0.6667, 0.257], ["H", 0.6667, 0.1667, 0.257], ["H", 0.8333, 0.5, 0.257], ["H", 0.0, 0.8333, 0.257], ["H", 1.0, 0.3333, 0.257], ["O", 0.6901, 0.8445, 0.9615], ["Zr", 0.2125, 0.6992, 0.822], ["Zn", 0.8014, 0.7069, 0.7159], ["Zn", 0.8363, 0.5123, 0.6539], ["O", 0.7132, 0.1486, 0.7939], ["Zn", 0.8281, 0.0169, 0.6567], ["Zn", 0.3477, 0.5091, 0.6592], ["O", 0.437, 0.1462, 0.8603], ["O", 0.1721, 0.159, 0.9159], ["Zn", 0.3346, 0.9938, 0.659], ["Zn", 0.4748, 0.5823, 0.7215], ["Zn", 0.9858, 0.6622, 0.9431], ["O", 0.7168, 0.3102, 0.8441], ["Zn", 0.0135, 0.3551, 0.6609], ["O", 0.7568, 0.4219, 0.9078], ["Zn", 0.6596, 0.6563, 0.6584], ["Zn", 0.3476, 0.9386, 0.8667], ["O", 0.3198, 0.3911, 0.7349], ["O", 0.3388, 0.6207, 0.8037], ["O", 0.1281, 0.0249, 0.7956], ["O", 0.2021, 0.6135, 0.9095], ["O", 0.3368, 0.1619, 0.6355], ["O", 0.9946, 0.8159, 0.9185], ["O", 0.0044, 0.5123, 0.6377], ["O", 0.1098, 0.6999, 0.7862], ["O", 0.8128, 0.6522, 0.9603], ["Zn", 0.6669, 0.9144, 0.8829], ["Zr", 0.6712, 0.1794, 0.6631], ["O", 0.3995, 0.0769, 0.7398], ["O", 0.2393, 0.3904, 0.8645], ["Zn", 0.6616, 0.9919, 0.9412], ["Zn", 0.8193, 0.3277, 0.9382], ["O", 0.6834, 0.3801, 0.7888], ["O", 0.3591, 0.6544, 0.7414], ["O", 0.0018, 0.0183, 0.6406], ["O", 0.6784, 0.8415, 0.6393], ["O", 0.1555, 0.1061, 0.8608], ["Zn", 0.6272, 0.6111, 0.8694], ["Zn", 0.9879, 0.0523, 0.7137], ["O", 0.838, 0.9864, 0.9112], ["O", 0.1925, 0.8688, 0.8342], ["O", 0.6798, 0.0252, 0.6848], ["O", 0.8395, 0.5662, 0.7425], ["O", 0.5111, 0.0297, 0.6376], ["O", 0.3876, 0.8084, 0.848], ["O", 0.6875, 0.6516, 0.909], ["Zn", 0.27, 0.0461, 0.7692], ["O", 0.4139, 0.429, 0.9101], ["O", 0.1187, 0.7345, 0.7201], ["O", 0.347, 0.3348, 0.6813], ["O", 0.9112, 0.0912, 0.7496], ["O", 0.9439, 0.8719, 0.6977], ["Zn", 0.9126, 0.2558, 0.7301], ["O", 0.5543, 0.3491, 0.7397], ["O", 0.5155, 0.6595, 0.6837], ["O", 0.7414, 0.2543, 0.736], ["O", 0.3204, 0.138, 0.9612], ["Zn", 0.5055, 0.1466, 0.9448], ["Zn", 0.3619, 0.4579, 0.8108], ["O", 0.3167, 0.6547, 0.9621], ["O", 0.4813, 0.9704, 0.9611], ["O", 0.1677, 0.3392, 0.6388], ["O", 0.9833, 0.4964, 0.9594], ["Zr", 0.585, 0.1823, 0.7653], ["O", 0.8994, 0.0613, 0.8223], ["O", 0.0003, 0.9952, 0.9586], ["Zn", 0.0844, 0.1493, 0.7705], ["O", 0.2434, 0.0578, 0.6868], ["O", 0.9798, 0.2868, 0.8516], ["O", 0.1668, 0.1001, 0.7372], ["O", 0.3828, 0.8632, 0.6859], ["Zr", 0.9922, 0.1584, 0.9317], ["Zn", 0.1827, 0.6653, 0.6537], ["Zn", 0.5192, 0.9694, 0.7142], ["Zr", 0.3471, 0.2789, 0.8788], ["O", 0.5494, 0.2382, 0.6882], ["O", 0.6365, 0.8438, 0.7951], ["Zn", 0.318, 0.3208, 0.9446], ["Zr", 0.363, 0.2342, 0.7165], ["Zr", 0.1137, 0.4563, 0.8786], ["O", 0.5065, 0.5002, 0.6362], ["O", 0.6503, 0.6604, 0.7436], ["O", 0.0857, 0.5653, 0.8492], ["O", 0.4965, 0.4651, 0.9629], ["Zn", 0.7962, 0.8582, 0.8182], ["O", 0.8476, 0.1619, 0.9606], ["O", 0.5239, 0.8429, 0.9121], ["O", 0.1926, 0.5309, 0.6829], ["O", 0.8351, 0.3615, 0.6824], ["O", 0.6644, 0.0695, 0.8646], ["O", 0.6661, 0.1482, 0.9193], ["O", 0.3508, 0.6795, 0.6367], ["Zn", 0.0321, 0.5982, 0.7503], ["O", 0.3001, 0.9328, 0.908], ["O", 0.6555, 0.3289, 0.9608], ["Zn", 0.9979, 0.8497, 0.657], ["Zr", 0.7226, 0.4038, 0.7131], ["O", 0.0647, 0.4386, 0.743], ["Zn", 0.0418, 0.8192, 0.8026], ["O", 0.5608, 0.4198, 0.8647], ["Zn", 0.1772, 0.3904, 0.7102], ["O", 0.4375, 0.1464, 0.7986], ["O", 0.8367, 0.1846, 0.6378], ["Zn", 0.5178, 0.7792, 0.8284], ["O", 0.1607, 0.83, 0.6406], ["Zn", 0.4925, 0.3306, 0.6541], ["Zn", 0.2667, 0.0688, 0.8289], ["O", 0.4799, 0.2457, 0.9114], ["Zn", 0.5112, 0.8192, 0.6632], ["O", 0.341, 0.2885, 0.8306], ["Zn", 0.4893, 0.7772, 0.7674], ["O", 0.8417, 0.6841, 0.6379], ["Zr", 0.6319, 0.239, 0.8846], ["O", 0.564, 0.9736, 0.7528], ["O", 0.1548, 0.3241, 0.9608], ["O", 0.6657, 0.7828, 0.8535], ["Zn", 0.2637, 0.6952, 0.7105], ["O", 0.1644, 0.3191, 0.7946], ["Zr", 0.5528, 0.3272, 0.8233], ["Zr", 0.349, 0.7944, 0.9301], ["O", 0.8439, 0.732, 0.7996], ["Zr", 0.814, 0.8107, 0.9338], ["Zr", 0.7053, 0.5699, 0.7748], ["Zr", 0.7888, 0.1754, 0.833], ["Zn", 0.7446, 0.0149, 0.7714], ["Zn", 0.1895, 0.1812, 0.6568], ["O", 0.0085, 0.2213, 0.6951], ["O", 0.17, 0.8247, 0.9597], ["Zr", 0.6055, 0.4564, 0.9281], ["Zn", 0.2303, 0.4786, 0.7648], ["O", 0.7284, 0.5557, 0.6865], ["O", 0.5541, 0.5068, 0.8056], ["Zr", 0.1023, 0.2106, 0.8344], ["Zr", 0.1744, 0.9822, 0.9313], ["Zn", 0.1507, 0.4906, 0.9445], ["O", 0.0021, 0.3275, 0.9128], ["O", 0.6705, 0.343, 0.6358], ["Zn", 0.1453, 0.9082, 0.7125]]}, "definitions": "The barrier for holes is the channel's valence edge less the insulator's, and that for electrons is the insulator's conduction edge less the channel's. By our own rule, the glass's valence edge passes over one filled level for every 20 anions, which in oxides usually puts it 0.2 to 0.7 eV under the highest, and with nitrogen can put it further. Its conduction edge passes over up to as many empty levels that are spread over fewer than ten atoms.", "run_times": ["r²SCAN and HSE06 on the channel's crystal (4 atoms): 11 s on 16 vCPUs (Intel Xeon).", "melt, quench and vibrations of the glass with PET-MAD, 6 runs (122 atoms): 2,888 to 3,012 s each on 4 vCPUs (AMD EPYC).", "r²SCAN relaxation of the glass in the DFT code, 6 runs (122 atoms): 126 to 508 s each on 16 vCPUs (AMD EPYC).", "levels of the glass in the DFT code, once with HSE06 and twice with dielectric-dependent PBE0, 6 runs (122 atoms): 383 to 909 s each on 16 vCPUs (AMD EPYC, Intel Xeon).", "melt and quench of the insulator on the channel with PET-MAD, 10 runs (306 atoms): 651 to 2,883 s each on 16 vCPUs (AMD EPYC, Intel Xeon).", "r²SCAN relaxation of the stack in the DFT code, 10 runs (396 atoms): 434 to 730 s each on 16 vCPUs (AMD EPYC, Intel Xeon)."]}